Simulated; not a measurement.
{"fragment": "MoCp(CO)2(NO)", "formula": "MoC7H5NO3", "covered_by": "H*, 8 in the cell, or 4.6 a nm²", "abbreviations": {"Cp": "cyclopentadienyl, C5H5"}, "face": "Mo(110)", "about": "Part of a network of reactions for the thermal atomic layer deposition of Mo on itself. The slab was cut from the crystal at rev-vdW-DF2's lattice (a = 3.149 Å), and is 6.7 Å thick, with its lowest 50% of atoms held. In rev-vdW-DF2's tests of this slab with Cl, CO and an adatom, a finer k-mesh than the energies' moved an energy of adsorption by up to 0.03 eV (1.5%), a wider cell (where the site was the same) by 0.02 eV (0.8%), and more held layers by 0.02 eV (0.9%), where the percentages are of those energies' mean size. ", "method": "Plane-wave PAW DFT in our DFT code. rev-vdW-DF2 made the structures and vibrations, from starts that learned potentials proposed, and r²SCAN+rVV10, optB88-vdW and RPBE are single points on those structures. optB88-vdW is close kin to rev-vdW-DF2, so their agreement shows little. RPBE has no dispersion, so it binds large fragments too weakly, to the slab and to each other. A star marks what is adsorbed. Energies are electronic, with no zero-point energy unless they say so. PET-MAD ran with D3 dispersion. The slab is Mo100, with its lowest 50 atoms held, in a cell of 1.75 nm² by 25 Å, with a dipole correction. Its k-mesh is 2×2 shifted for structures and 3×3 for energies, which are extrapolated from a Gaussian smearing of 0.2 eV. Each energy had a search for lower electronic states. rev-vdW-DF2's also tested for a magnet, and the other methods have spin only where it found one. In a bond or a structure the slab's atoms are marked (s) and the layer's (l), and z is from the slab's highest atom under the layer alone. Atoms count as bonded within 1.22 times the sum of their covalent radii plus 0.1 Å, and hollows of different stacking aren't told apart. Wavenumbers are with the slab held still, so by the reduced mass the stretch of a bond to one of its atoms is too low, by up to about half where that atom is much the lighter. The layer is held still too, so the stretch of a heavy atom's bond to one of its light atoms can be several times too low. The layer's copies are spectators, and whatever the equation names is added to them. Every structure has that same count, which stay whole on the slab but are arranged anew, and its energy is taken against the layer alone, as its own search arranged it, which needn't be the lowest way. What is added can squeeze the spectators into the rest of a small cell, which can cost more than on a wide face at this coverage. Only a metal atom that is added, bare or in a complex, may bond to spectators, and not if one of its ligands is their like. Any other bond to one counts as another species, and so as another step. Whether such a layer would form, or last at a process's temperature, isn't tested here.", "the_layer_alone_in_rev-vdW-DF2": {"copies_by_their_bonds": {"H to 3 Mo": 8}}, "known_errors": ["Against 9 binding energies of H, O and small molecules on Ru, Rh and Ir, derived from measurements, the mean absolute error was 0.33 eV (29% of the mean size) in rev-vdW-DF2, 0.49 (43%) in r²SCAN+rVV10, 0.33 (29%) in optB88-vdW and 0.29 (25%) in RPBE. In rev-vdW-DF2, all of them were too strong. RPBE's error is mostly that of NH₃ and two alkanes, which it binds too weakly or not at all. In rev-vdW-DF2, 7 differences between them of over 0.2 eV (0.61 on average) were 25% off, and 100% had the right sign. So rev-vdW-DF2 missed our pass mark (0.2 eV and 25%, with differences under 50% off and 85% right in sign). Trends between faces are barely tested. No measured case had a halogen, a precursor or a large ligand, or was on Mo or a compound.", "In all 26 whole reactions that were checked against tabulated enthalpies (of metal halides, carbonyls and RuO₄), all four methods put the way from the gaseous precursor to the film too far uphill, by a mean 1.6 to 1.9 eV a molecule (47% to 57% of the mean size). Their spread doesn't show this error, and how it's shared among the steps is unknown.", "That check is of clean faces. Among spectators only two values were checked, water's binding among O on Ru and CO's barrier to burning among O on Rh (with 0.44 of a layer, against the measured 0.5), and the mean absolute error was 0.18 eV (20% of the mean size) in rev-vdW-DF2, 0.33 (37%) in r²SCAN+rVV10, 0.18 (21%) in optB88-vdW and 0.27 (30%) in RPBE. These are too few for a pass.", "A lower arrangement may exist. A fragment that is no step's reactant has seldom had such a start.", "Of 161 random states and tops on covered faces, a search twice as long from another seed found one lower by over 0.1 eV for 29 (18%), by 1.12 eV at most, and only a higher one for 25. It found one for 1 of the 2 that had none.", "In 14 random cases with no spin in the narrower cells, VASP's r²SCAN+rVV10 gave the saddles' heights over their two ends within 0.008 eV of this program's on average (1.0% of their mean size), and 0.04 eV at worst."], "search": "The learned potential PET-MAD relaxed 56 starts, and then 48 changes to the lowest. The starts brought the free molecule down onto the layer or into a hole in it, or took its poses from the clean face, so a lower form may lie behind a barrier. Some were set aside, as it broke up (4 starts). Another learned potential relaxed the lowest again. DFT relaxed 4 of the proposed structures.", "reaction": "MoCp(CO)2(NO)(g) → MoCp(CO)2(NO)*", "its_energy_eV": {"covered": {"rev-vdW-DF2": -6.08, "r²SCAN+rVV10": -6.73, "optB88-vdW": -5.89, "RPBE": -3.42, "range": "3.31 eV, 60% of their mean size (0.84 eV without RPBE)", "signs": "agree"}, "clean": {"rev-vdW-DF2": -6.14, "r²SCAN+rVV10": -6.77, "optB88-vdW": -5.96, "RPBE": -3.51}}, "rise_from_the_clean_face_eV": {"rev-vdW-DF2": 0.06, "r²SCAN+rVV10": 0.04, "optB88-vdW": 0.07, "RPBE": 0.09, "range": "0.05 eV, of values near zero (0.03 eV without RPBE)", "signs": "agree"}, "entrance": "PET-MAD pressed the molecule through the layer onto the slab and lifted it off in several ways, and DFT relaxed only the highest point of the lowest one or two, with the height of its centre held and springs that keep its bonds from stretching far, which can raise it. A point whose layer then moved by over 0.8 Å is passed over, so the easiest way in may be lower. It lay 3.6 Å from the slab, and at -0.38 eV against the free molecule in rev-vdW-DF2. So no clear barrier over the gas was seen, but the potential may hide one further in.", "in_rev-vdW-DF2": {"bonded": "Mo to 3 Mo; C to 3 Mo (×2); O to 1 Mo; O to 2 Mo (×2); N to 3 Mo", "bonded_on_the_clean_face": "Mo to 3 Mo; C to 3 Mo (×2); O to 2 Mo (×2); O to 1 Mo; N to 3 Mo", "bonds_to_the_slab_Å": {"Mo1–Mo(s)": [2.79, 2.92, 2.94], "C12–Mo(s)": [2.21, 2.37, 2.39], "O13–Mo(s)": [2.11], "C14–Mo(s)": [2.2, 2.27, 2.32], "O15–Mo(s)": [2.12, 2.3], "N16–Mo(s)": [2.1, 2.19, 2.27], "O17–Mo(s)": [2.09, 2.24]}, "own_bonds_Å": {"Mo1–C2": 2.35, "Mo1–C4": 2.34, "C2–C4": 1.43, "Mo1–C6": 2.34, "C4–C6": 1.43, "Mo1–C8": 2.35, "C6–C8": 1.43, "Mo1–C10": 2.35, "C2–C10": 1.43, "C8–C10": 1.43, "Mo1–C12": 2.01, "C12–O13": 1.29, "Mo1–C14": 2.01, "C14–O15": 1.36, "Mo1–N16": 2.0, "N16–O17": 1.48}, "bader_charge_e": -2.82, "bader_charges_e": {"Mo1": 1.4, "C2": -0.12, "C4": -0.12, "C6": -0.12, "C8": -0.13, "C10": -0.12, "C12": -0.07, "O13": -1.08, "C14": -0.27, "O15": -1.08, "N16": -0.83, "O17": -0.7}, "work_function_eV": {"the_layer_alone": 4.85, "with_it": 4.31}, "wavenumbers_cm-1": "47 60 67 132 139 147 167 226 259 304 307 320 335 341 355 356 371 399 429 455 473 528 543 593 599 607 700 803 813 823 825 831 900 903 999 1000 1048 1050 1066 1108 1247 1273 1346 1349 1414 1415 3134 3138 3148 3150 3159", "to_the_nearest_spectators_Å": ["O17–H(l) 3.16", "O13–H(l) 3.72", "Mo1–H(l) 3.84"], "structure_Å": "Mo1 0.00 0.00 2.38; C2 0.14 -1.08 4.47; H3 0.35 -2.14 4.51; C4 1.12 -0.04 4.43; H5 2.20 -0.19 4.45; C6 0.44 1.21 4.33; H7 0.90 2.19 4.27; C8 -0.96 0.95 4.30; H9 -1.75 1.69 4.20; C10 -1.14 -0.47 4.38; H11 -2.10 -0.99 4.33; C12 1.55 -1.07 1.67; O13 2.55 -1.76 2.11; C14 0.12 1.77 1.44; O15 -0.27 3.05 1.72; N16 -1.52 -0.75 1.31; O17 -2.96 -0.76 1.63; Mo(s) -0.08 -1.90 0.13; Mo(s) -1.05 0.72 -0.11; Mo(s) 1.74 0.74 0.15; Mo(s) 2.73 -1.95 0.02; Mo(s) 0.85 3.31 -0.06; Mo(s) -1.86 3.33 0.09; Mo(s) -2.85 -1.97 -0.06; Mo(s) -3.78 0.63 0.07; H(l) -3.32 2.34 1.11; H(l) 5.75 -0.17 1.07; H(l) 3.25 1.61 1.13"}, "doubts": ["Some of these results are doubtful; see the notes after them."], "notes_on_the_results": {"doubts": ["In rev-vdW-DF2 2 of 4 starts of MoCp(CO)2(NO)* on the clean face didn't stay as they were. The lowest of those became MoCpN(CO)2* + O*, 3.82 eV below the given state, which may be short-lived.", "On PET-MAD 39 of 112 starts of MoCp(CO)2(NO)* on the clean face broke up, so it may split as it lands. Its state is only the lowest that stayed whole."]}, "run_times": ["a search for a fragment's layers with the learned potential PET-MAD (142 atoms): 2,122 s on 16 vCPUs (AMD EPYC).", "anneals by molecular dynamics, and relaxations with a learned potential, and not DFT (108 atoms): 107 s on one shared H100.", "relaxations with a learned potential, and not DFT, 2 runs (108 to 125 atoms): 1 to 2 s each on one shared H100.", "rev-vdW-DF2 relaxation of a slab in our DFT code, 8 runs (108 to 125 atoms): 71 to 2,185 s each on 16 vCPUs (AMD EPYC, Intel Xeon).", "rev-vdW-DF2 single point on a slab in our DFT code, with a search for lower electronic states, 4 runs (108 to 125 atoms): 48 to 683 s each on 16 vCPUs (AMD EPYC).", "a search for a fragment's poses with the learned potential PET-MAD (117 atoms): 1,291 s on 16 vCPUs (AMD EPYC).", "a search for a fragment's poses among spectators with the learned potential PET-MAD (125 atoms): 1,042 s on 16 vCPUs (AMD EPYC).", "a run of our DFT code that needed more memory, 3 runs (108 to 125 atoms): 192 to 444 s each on 16 vCPUs (AMD EPYC).", "rev-vdW-DF2 single point on a slab in our DFT code, with a search for lower electronic states, 3 runs (108 to 125 atoms): 205 to 598 s each on 32 vCPUs (AMD EPYC, Intel Xeon).", "r²SCAN+rVV10 single point on a slab in our DFT code, with a search for lower electronic states, 4 runs (108 to 125 atoms): 216 to 594 s each on 16 vCPUs (AMD EPYC, Intel Xeon).", "optB88-vdW single point on a slab in our DFT code, with a search for lower electronic states, 4 runs (108 to 125 atoms): 85 to 170 s each on 16 vCPUs (AMD EPYC).", "RPBE single point on a slab in our DFT code, with a search for lower electronic states, 4 runs (108 to 125 atoms): 67 to 152 s each on 16 vCPUs (AMD EPYC, Intel Xeon).", "rev-vdW-DF2 force constants of an adsorbate by finite differences in our DFT code, 3 runs (125 atoms): 1,040 to 2,215 s each on 16 vCPUs (AMD EPYC, Intel Xeon).", "rev-vdW-DF2 relaxation with a molecule's height held in our DFT code, with the learned potential PET-MAD choosing the steps, 2 runs (125 atoms): 755 to 1,665 s each on 16 vCPUs (Intel Xeon)."]}